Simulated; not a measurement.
{"formula": "TlCuF2", "space_group": "P2_1/m", "property": "effective masses", "method": {"name": "r²SCAN+rVV10 without spin–orbit coupling or phonons, as the bare bands' conductivity masses, averaged over each edge's carriers at 300 K", "program": "The DFT code and BoltzTraP2 26.3.1", "known_error": "We have no test on bands as narrow as its holes', whose masses depend strongly on the functional, and whose real carriers often hop as small polarons, while in our tests the electrons' masses of 12 semiconductors were 8% off HSE06's."}, "notes": ["A carrier's mass is the harmonic mean over directions.", "The distance to the next band is the least at one k-point, among the states within 0.1 eV of the edge.", "Spin–orbit coupling on its heavy atoms can change the masses markedly.", "Coordinates of k are in the reciprocal axes of the conventional cell.", "The remaining notes are on the crystal's structure and ground state.", "r²SCAN+rVV10 puts Cu's and Ag's filled d levels too high, so such a compound's gap is typically 1 to 2 eV too narrow, and can close."], "caution": "Some of these results are doubtful; see the notes after them.", "structure": {"cell": {"a": 6.361, "b": 3.723, "c": 6.457, "beta": 112.32}, "sites": [["Tl", "2e", 0.1481, 0.25, 0.3251], ["Cu", "2e", 0.3926, 0.25, 0.8541], ["F", "2e", 0.1505, 0.25, 0.9374], ["F", "2e", 0.5895, 0.25, 0.712]], "relaxed_in": "r²SCAN+rVV10", "starting_structure": "a calculated one from the Alexandria database"}, "values": {"electron_mass_mₑ": 0.99, "electron_masses_by_direction_mₑ": {"at 10° from [10−1]": 0.54, "along b": 1.5, "at 9° from [101]": 2.0}, "electron_density_of_states_mass_mₑ": 1.8, "effective_density_of_conduction_states_at_300_K_per_cm3": 6.1e+19, "conduction_bottom_at": "near k = (0.3, 0, 0.33)", "distance_to_the_next_conduction_band_eV": 0.52, "hole_mass_mₑ": 5.0, "hole_masses_by_direction_mₑ": {"at 6° from the normal to the ab plane": 3.4, "along b": 3.5, "at 6° from a": 41}, "hole_density_of_states_mass_mₑ": 14, "effective_density_of_valence_states_at_300_K_per_cm3": 1.3e+21, "valence_top_at": "near k = (0.33, 0.26, −0.14)", "distance_to_the_next_valence_band_eV": 0.24}, "ground_state": {"method": "r²SCAN+rVV10", "program": "dft", "energy_above_hull_meV_per_atom": 149, "magnetic_order": "none"}, "notes_on_the_results": {"notes": ["HSE06 puts the valence top near k = (0.22, 0.24, −0.08), so the holes' masses may differ from these."]}, "run_times": {"this_property": ["r²SCAN+rVV10 single point with band energies, 2 runs (8 atoms, 72 k-points): 8 s (bands at 2 k-points) and 18 s (bands at 113 k-points) on 4 vCPUs (Intel Xeon).", "r²SCAN+rVV10 single point with band energies, 4 runs (8 atoms, 72 k-points): from 7 s (bands at 267 k-points) to 23 s (bands at 289 k-points) on 16 vCPUs, summing to 47 s.", "BoltzTraP2, band interpolation and Boltzmann transport (8 atoms, 4 bands, 629 irreducible k-points): 9 s on 4 vCPUs (Intel Xeon).", "Together these used 15 vCPU-minutes."]}}